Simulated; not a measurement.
{"formula": "Pb8Zn(BO3)6", "space_group": "R-3", "property": "lattice thermal conductivity", "of": {"temperature_K": 300}, "method": {"name": "the phonons' Boltzmann equation with three-phonon, four-phonon and isotope scattering, and wave-like tunnelling between branches, on forces from r²SCAN", "program": "The DFT code, and phono3py 4.13, with our own scripts for the force constants, the four-phonon rates and the isotopes' scattering", "known_error": "In our test of r²SCAN near 300 K on 7 crystals with such strongly damped phonons, it was typically a factor of 1.4 from the measured value, and mostly too low. Our first tests had four-phonon rates from the quartic constants alone. With this record's method, on r²SCAN's or r²SCAN+rVV10's forces from the DFT code, 68 crystals' conductivities near 300 K lay a median of 12% above their measured values, and missed them by a factor of 1.3 on average. Most of those have no molecular ion."}, "notes": ["The crystal is taken as perfectly ordered, and any mixing of its elements on one kind of site, as in a solid solution, would usually lower the conductivity, and greatly if their masses differ widely.", "The conductivity is a mean over directions, for the perfect lattice as it is at 0 K, whether or not that survives to this temperature.", "The force constants were fitted to the forces in 48 randomly displaced supercells, with Born charges found by perturbation theory with r²SCAN.", "The strongest bonds set the cubic forces' share, which says little of a loosely held atom.", "The carriers' medians are weighted by the heat that each mode carries, and that of the free path needn't be the product of the other two. These medians follow whichever modes still carry the heat, so more scattering can raise them.", "Branches are counted from the lowest at each wavevector.", "The phonons' mesh has 225 wavevectors, and a listed mode's share of the heat is that of all its equivalent wavevectors together. The modes nearest Γ also stand for the longer waves that the mesh misses, so their shares, and those of the lowest frequencies, depend on the mesh. The four-phonon rates are sampled at random, so the lifetime and share of a mode that is scattered mostly that way can be far off.", "Tunnelling between branches is in the conductivity, and is left out of the shares of the heat and of the medians.", "An element's sites are numbered in the order in which the structure lists them.", "Wavevectors q are in the reciprocal axes of the conventional cell.", "The vibrations are calculated without spin–orbit coupling, which can shift them with such heavy atoms.", "The remaining notes are on the crystal's structure and ground state.", "The gap in r²SCAN is typically 20 to 30% too narrow, by our tests.", "With spin–orbit coupling a gap in r²SCAN is usually too narrow, so it needn't be nearer the real one than the gap without."], "caution": "Some of these results are doubtful; see the notes after them.", "values": {"conductivity_W_per_m_K": 0.72, "conductivity_by_axis_W_per_m_K": {"a": 0.76, "b": 0.76, "c": 0.64}, "isotopically_pure_conductivity_W_per_m_K": 0.72, "conductivity_in_100_nm_grains_W_per_m_K": 0.69, "conductivity_by_axis_within_one_100_nm_grain_W_per_m_K": {"a": 0.73, "b": 0.73, "c": 0.59}, "frequency_below_which_heat_is_carried_in_100_nm_grains_cm-1": {"50%": 27, "90%": 208}, "percent_of_heat_by_the_lowest_three_branches_in_100_nm_grains": 59, "lattice_thermal_diffusivity_mm2_per_s": 0.36, "isochoric_heat_capacity_MJ_per_m3_K": 2.01, "heat_carriers": {"median_free_path_nm": 5.6, "median_speed_km_per_s": 1.2, "median_lifetime_ps": 4.5, "percent_of_heat_capacity_that_carries_half_the_heat": 1.1}, "frequency_below_which_heat_is_carried_cm-1": {"50%": 25, "90%": 194}, "percent_of_heat_by_frequency_cm-1": {"0 to 50": 71, "50 to 100": 9, "100 to 150": 5, "150 to 200": 5, "200 to 250": 3, "250 to 300": 3, "over 300": 4}, "percent_of_heat_by_branch": {"1": 22, "2": 25, "3": 16, "4": 2, "5": 2, "6": 3, "7 to 99": 30}, "modes_that_carry_the_most_heat": [{"branch": 3, "at": "q = (1/5, 0, 0)", "equivalent_wavevectors": 6, "frequency_cm-1": 25, "speed_km_per_s": 2.6, "lifetime_ps": 6.6, "percent_of_heat": 5.8}, {"branch": 2, "at": "q = (1/5, 0, 0)", "equivalent_wavevectors": 6, "frequency_cm-1": 13, "speed_km_per_s": 1.6, "lifetime_ps": 15, "percent_of_heat": 4.8}, {"branch": 3, "at": "q = (0, 0, 1/3)", "equivalent_wavevectors": 2, "frequency_cm-1": 19, "speed_km_per_s": 2.9, "lifetime_ps": 15, "percent_of_heat": 4.5}, {"branch": 2, "at": "q = (1/5, 0, 1/3)", "equivalent_wavevectors": 6, "frequency_cm-1": 14, "speed_km_per_s": 1.6, "lifetime_ps": 13, "percent_of_heat": 3.5}, {"branch": 1, "at": "q = (1/5, 0, 0)", "equivalent_wavevectors": 6, "frequency_cm-1": 7, "speed_km_per_s": 1.3, "lifetime_ps": 15, "percent_of_heat": 3.4}, {"branch": 1, "at": "q = (0, 1/5, 1/3)", "equivalent_wavevectors": 6, "frequency_cm-1": 15, "speed_km_per_s": 1.5, "lifetime_ps": 12, "percent_of_heat": 2.9}, {"branch": 2, "at": "q = (0, 1/5, 1/3)", "equivalent_wavevectors": 6, "frequency_cm-1": 17, "speed_km_per_s": 1.5, "lifetime_ps": 11, "percent_of_heat": 2.8}, {"branch": 1, "at": "q = (0, 0, 1/3)", "equivalent_wavevectors": 2, "frequency_cm-1": 7, "speed_km_per_s": 1.2, "lifetime_ps": 37, "percent_of_heat": 1.7}], "heat_capacity_weighted_anharmonic_linewidth_percent_of_frequency": 6.1, "cubic_forces_at_classical_thermal_displacements_percent_of_harmonic": 15, "four_phonon_percent_of_heat_carrying_phonons_scattering": 21, "tunnelling_percent_of_conductivity": 53}, "structure": {"cell": {"a": 9.59, "c": 18.251}, "sites": [["Pb", "6c", 0, 0, 0.1907], ["Pb", "18f", 0.0333, 0.2695, 0.5853], ["Zn", "3a", 0, 0, 0], ["B", "18f", 0.0183, 0.6034, 0.5724], ["O", "18f", 0.0081, 0.3999, 0.129], ["O", "18f", 0.03, 0.187, 0.072], ["O", "18f", 0.0663, 0.5596, 0.4138]], "relaxed_in": "r²SCAN", "starting_structure": "a calculated one from the Materials Cloud three-dimensional crystals database, as copied in the data set Massive Atomic Diversity"}, "ground_state": {"method": "r²SCAN", "program": "dft", "energy_above_hull_meV_per_atom": 6, "magnetic_order": "none"}, "notes_on_the_results": {"notes": ["The isotopes' scattering is by Tamura's formula, with each atom's density of modes from our own sum over 10,101 wavevectors, in place of phono3py's widths.", "The four-phonon rates are our own sum of the golden rule. Beside the quartic constants, their amplitude has the cubic ones in second order, which cancel much of the quartic term where stiff bonds swing.", "Resonances, which the three-phonon rates already count, are subtracted from the four-phonon ones, and a rate that then falls below zero is set to zero.", "The conductivity along c may not be converged, since the mesh of phonons has no more wavevectors along c than the coarser one that checks it.", "The conductivity would be 14% higher without four-phonon scattering, and unchanged in the relaxation-time approximation.", "Our own correction for the longest sound waves, which phono3py's mesh samples poorly, gives 6% of the conductivity.", "The grains' walls are taken to scatter every phonon. The conductivity in grains includes 0.38 W/(m K) of tunnelling, which was calculated again with the walls' scattering added to the modes' widths. The values by axis within one grain include tunnelling.", "Tunnelling isn't calculated again for the mean values without four-phonon scattering and with one isotope of each element, but is held at 0.38 W/(m K).", "By the fitted force constants, the lowest optical mode at Γ is 32 cm⁻¹, moving the atoms mostly perpendicular to c, with 77% of its kinetic energy on Pb (75% on Pb2) and 20% on O; and the lowest mode of the waves that double the cell, at q = (0, 0, 3/2), is 23 cm⁻¹, moving the atoms mostly perpendicular to c, with 85% of its kinetic energy on Pb (61% on Pb2 and 24% on Pb1) and 12% on O. Under 40 cm⁻¹ the fit can be off by tens of cm⁻¹, and can hide a weak instability. A mode can be low because its atoms are heavy, so these shares needn't show which atom is held most loosely.", "At 300 K its phonons are strongly damped. Heat then also shifts their frequencies, which is left out, and can change the value by a third or more.", "A separate calculation of its harmonic spectrum, by frozen waves, found no imaginary mode at its own wavevectors."]}, "run_times": {"this_property": ["Drawing of randomly displaced supercells: 2 s on 4 vCPUs (AMD EPYC).", "r²SCAN single point, 52 runs: from 10 s (99 atoms, 2 k-points) to 42 s (165 atoms, 2 k-points) on 16 vCPUs (Intel Xeon), summing to 19 min.", "r²SCAN DFPT permittivity and Born charges with their ground state (33 atoms, 3×3×3 k-mesh, further k-points of its own for the field's response): 26 s on 16 vCPUs (Intel Xeon).", "phono3py and our own script, phonon Boltzmann transport with three-phonon scattering and randomly sampled four-phonon processes, after a fit of force constants to given forces (33 atoms, 225 three-phonon q-points): 15 min on 16 vCPUs (AMD EPYC).", "Together these used 9.2 vCPU-hours."]}}